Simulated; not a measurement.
{"formula": "MgMnInCl5", "space_group": "C2/c", "property": "magnetic ordering temperature, exchange couplings and magnons", "method": {"name": "r²SCAN+U+rVV10 (U = 1.7 eV on Mn) fit to collinear orders' energies, with a classical Monte Carlo", "program": "The DFT code and UppASD 6.0.2", "known_error": "On oxides and fluorides with a U it was mostly too low, and came within a quarter of the measured ordering temperature for 7 of 9 in our first test but only 1 of 11 in a second, where it gave 0.1 to 2 times the measured one, and it was far too high for a ferromagnetic iodide."}, "notes": ["The couplings are from the energies of collinear orders, with the relaxed crystal held. 16 runs were made, in cells of up to 32 atoms. The k-meshes have 12 to 24 points.", "The magnons are from linear spin-wave theory without anisotropy.", "The Curie–Weiss temperature is much rougher than an ordering temperature, and can have the wrong sign where couplings compete.", "A coupling's neighbours are the number of such pairs that an atom of its first site has, on average.", "With the same couplings, quantum spins S would have mean-field and Curie–Weiss temperatures (S + 1)/S times as large as these classical ones.", "With a U the couplings and magnons may still be too strong. Classical spins order too low, which can hide that in the temperature.", "The remaining notes are on the crystal's structure and ground state.", "In our tests on five chlorides and bromides, the gap in r²SCAN with a U was up to 1.5 eV too narrow.", "r²SCAN+U+rVV10 can choose the wrong magnetic order, or give one to a crystal that really has none."], "caution": "Some of these results are doubtful; see the notes after them.", "structure": {"cell": {"a": 8.499, "b": 11.422, "c": 9.144, "beta": 110.34}, "sites": [["Mg", "4a", 0, 0, 0], ["Mn", "4e", 0, 0.3201, 0.25], ["In", "4e", 0, 0.6654, 0.25], ["Cl", "4e", 0, 0.9274, 0.25], ["Cl", "8f", 0.1158, 0.1993, 0.1023], ["Cl", "8f", 0.2002, 0.4283, 0.452]], "relaxed_in": "r²SCAN+U+rVV10 (U = 1.7 eV on Mn)", "starting_structure": "a calculated one from the Alexandria database"}, "values": {"neel_temperature_K": 1.7, "mean_field_temperature_K": 2.5, "curie_weiss_temperature_K": -3.6, "model_keeps_the_order": true, "magnon_bandwidth_meV": 0.3, "fastest_magnon_speed_km_per_s": 0.18, "slowest_magnon_speed_km_per_s": 0.08, "mean_spins_with_what_they_induce_μB": {"Mn": 5.0}, "chief_couplings": [{"pair": "Mn–Mn", "distance_Å": 5.29, "neighbours": 2, "spins": "opposed", "J_meV": -0.14}, {"pair": "Mn–Mn", "distance_Å": 6.15, "neighbours": 2, "spins": "parallel", "J_meV": -0.06}, {"pair": "Mn–Mn", "distance_Å": 7.12, "neighbours": 4, "spins": "opposed", "J_meV": -0.12}, {"pair": "Mn–Mn", "distance_Å": 7.42, "neighbours": 2, "spins": "opposed", "J_meV": -0.02}, {"pair": "Mn–Mn", "distance_Å": 8.5, "neighbours": 2, "spins": "parallel", "J_meV": -0.01}]}, "ground_state": {"method": "r²SCAN+U+rVV10", "program": "dft", "energy_above_hull_meV_per_atom": 63, "magnetic_order": "antiferromagnetic"}, "notes_on_the_results": {"notes": ["They are fitted to E = −Σ J e·e over pairs of unit vectors, so a positive J favours parallel spins. There are 7 couplings, out to 9.1 Å, which take in those of longer bonds. Of the couplings, 2 are too small to tell from none, and taken as none. The fit has no separate term for one bond within that reach, at 9.11 Å, so its coupling is either missing or taken in by others. The fit misses the energies by 0.01 meV per spin, where those energies span 0.81 meV per spin.", "All of one atom's couplings add up to: Mn +0.65 meV. In such a sum each counts as positive where it favours this order. In the model, parallel spins lie 0.80 meV per spin above this order, with the structure held.", "In the model this order is stable against every small turn, so no spiral, canting or other order lies lower."]}, "run_times": {"this_property": ["r²SCAN+U+rVV10 single point, 14 runs (32 atoms, spin-polarised): from 9 s to 28 s (both of those: 12 k-points) on 16 vCPUs (Intel Xeon), summing to 3.6 min.", "r²SCAN+U+rVV10 single point, 2 runs (16 atoms, 24 k-points, spin-polarised): 20 to 66 s each on 4 vCPUs (Intel Xeon).", "UppASD, classical Heisenberg Monte Carlo temperature scan with the model's ground state and spin waves (4 spins and 24 couplings per cell, supercells of some thousands of spins): 19 s on 16 vCPUs (Intel Xeon).", "Together these used 68 vCPU-minutes."]}}